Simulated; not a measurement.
{"material": "amorphous SiO₂/largely crystalline HfO₂ with an oxide layer of 50% Be and 50% Sn", "family": "dipole layers between amorphous silica and largely crystalline hafnia", "design": {"dopant": "Sn", "codopant": "Be", "share": 50}, "added_cations_1e14_per_cm2": {"Be": 3.63, "Sn": 3.63}, "method": "Learned potentials made this structure. NEP89 quenched the two films, and PET-MAD relaxed them, and then, with every mass set to 25 u, melted the middle of the stack at 5000 K, held it at 3200 K for 4.5 ps, cooled it to 1400 K in 9 ps and then to 100 K, and relaxed it. r²SCAN at 500 eV (PAW, Γ point, dipole correction) then relaxed it for up to 12 steps, towards 0.12 eV/Å. Atoms tagged 0 stayed where the potentials put them, and those tagged 2 moved as one body. The undoped stacks' and crystalline oxides' values were calculated beforehand in the DFT code, with the same PAW files. A threshold shift is the vacuum step of a blank, which is the same stack with a layer of HfO₂, less this stack's.", "check_against_measurements": "This method missed its check: for six elements, differences between mean shifts were 0.32 V off, where 0.25 was allowed and predicting no change gives 0.44. That supports a large change's direction, and not its size. The other quantities are unchecked. No measured shift was compared for Be. No measured shift was compared for Sn.", "limits": "There is no silicon channel, gate metal or fixed charge, and the layer was put at the interface by hand. The potentials have no explicit long-range electrostatics. PET-MAD's energies favour large dipoles more than r²SCAN's do, so it probably exaggerates differences between layers. The slab's free faces can set its gap. The melt's height is fixed by an assumed volume for each oxide, which the added thickness mostly repeats.", "note": "This is one small glass. Its step scatters from glass to glass by 0.6 to 1.2 V, depending on the layer, so only the mean of many is a prediction. A state's shares are as the DFT code divides it among the atoms, and another division would give other shares.", "zero_of_the_shifts": "The blank only adds HfO₂ to HfO₂, which should shift nothing, yet its vacuum step lies 0.26 ± 0.05 V from that of the stack with no layer, for an unknown cause. So the zero of these shifts is unsure by about that much, and those from the blank were mostly more negative than the measured ones.", "threshold_shift_of_all_cells_V": {"mean": -0.002, "standard_error": 0.074, "cells": 120, "mean_from_the_stack_with_no_layer": 0.257}, "r2SCAN": {"vacuum_step_hafnia_less_silica_eV": -1.683, "slab_gap_eV": 3.974, "highest_filled_state_shares": {"Si": 0.0, "O": 0.96, "Hf": 0.04, "Sn": 0.0, "Be": 0.0}, "lowest_empty_state_shares": {"Si": 0.02, "O": 0.57, "Hf": 0.18, "Sn": 0.22, "Be": 0.01}, "threshold_shift_V": 0.31, "largest_force_left_eV_per_angstrom": 0.052, "dopants": {"Be": {"effective_coordination_number": 3.75, "oxygen_bond_angstrom": 1.641, "share_of_its_oxygens_on_Si": 0.56, "share_of_its_oxygens_on_Hf": 0.56}, "Sn": {"effective_coordination_number": 5.06, "oxygen_bond_angstrom": 2.018, "share_of_its_oxygens_on_Si": 0.53, "share_of_its_oxygens_on_Hf": 0.53}}, "Si_O_Si_bridges": 38, "oxygens_on_one_Si": 20, "O_O_bonds": 0}, "structure_from_the_learned_potentials": {"cell_angstrom": [10.5, 10.5, 28.0], "elements": "Si Si Si O Si O Si O O O O Si Si Si Si O O Si O Si Si O O Si O Si O O Si O O Si O Si O Si Si O Si Si Si O O O O O O O O Si O O O O Si O O O O O O O O O O O O O O O O O O Hf Hf O O O O O O O O O Hf O O O O O O O O Hf O O O Hf O Hf O O Hf O Hf Hf Hf O O O Hf O O Hf Hf O O Hf O O Hf Hf O O O Hf Hf O O Hf Hf O Hf O O O O Hf Hf O O Hf O O Sn O O O O Be Sn O O O Sn O O O O O Be Be Be Sn", "tags": "10111100011101110101110110100110100001000111000001010100100100000101011121111211211122212221211122121122112222222211222211212111121121211212122111111111111111111111", "positions_angstrom": [[2.865, 7.457, 11.183], [4.583, 10.281, 6.08], [5.424, 6.3, 10.933], [7.176, 6.047, 17.775], [4.612, 6.526, 15.015], [8.207, 3.928, 10.062], [7.96, 3.932, 8.465], [3.571, 0.845, 5.322], [2.392, 4.998, 7.584], [0.441, 0.383, 11.293], [5.953, 7.0, 9.594], [7.21, 5.57, 13.322], [2.43, 1.911, 5.838], [3.249, 0.115, 11.393], [4.437, 3.319, 10.299], [3.075, 0.664, 9.87], [4.439, 0.126, 7.682], [0.09, 9.085, 14.286], [9.932, 1.533, 7.338], [8.873, 3.815, 11.508], [9.387, 0.747, 11.224], [4.347, 7.208, 11.747], [4.771, 2.489, 8.86], [4.762, 9.637, 15.149], [4.835, 4.891, 10.38], [3.667, 1.329, 8.484], [2.985, 6.873, 9.689], [2.744, 3.464, 5.41], [8.448, 7.494, 6.636], [6.008, 5.672, 14.52], [9.166, 6.854, 10.603], [3.612, 7.319, 6.367], [10.31, 4.572, 11.677], [7.721, 10.218, 5.898], [0.664, 5.128, 5.718], [2.115, 6.365, 8.415], [6.062, 6.389, 8.105], [9.568, 2.332, 11.712], [2.249, 4.91, 5.959], [8.604, 1.15, 8.192], [9.87, 1.815, 5.734], [2.788, 3.252, 10.584], [8.398, 10.424, 12.172], [7.775, 4.182, 12.64], [9.361, 3.34, 5.397], [0.924, 1.578, 5.269], [7.606, 2.42, 8.007], [9.434, 7.773, 7.914], [8.337, 8.736, 5.596], [10.096, 7.415, 9.358], [4.711, 6.505, 7.245], [4.76, 0.014, 11.884], [7.852, 10.403, 7.511], [7.291, 1.943, 13.674], [9.651, 4.77, 6.14], [9.295, 4.494, 7.713], [0.621, 6.202, 8.973], [6.132, 10.405, 5.553], [3.072, 6.178, 5.31], [0.548, 5.883, 13.966], [4.128, 8.732, 5.78], [7.008, 7.414, 7.33], [8.808, 6.131, 5.806], [6.715, 4.896, 8.095], [2.352, 7.602, 7.376], [4.755, 8.069, 14.701], [8.712, 0.802, 5.155], [1.851, 6.536, 12.045], [2.51, 1.845, 7.466], [8.835, 0.808, 9.725], [6.595, 6.294, 12.037], [2.507, 1.136, 12.517], [8.835, 1.424, 22.772], [3.81, 6.902, 18.498], [9.243, 10.161, 18.667], [5.024, 8.395, 19.193], [0.07, 10.215, 17.134], [8.805, 3.174, 20.817], [0.608, 0.147, 14.338], [4.918, 1.291, 19.119], [1.151, 8.41, 22.845], [7.716, 8.762, 18.458], [9.777, 4.894, 19.178], [10.233, 8.329, 19.06], [4.96, 4.912, 21.302], [8.839, 8.416, 22.781], [8.802, 10.163, 20.825], [9.873, 3.061, 14.561], [6.08, 3.165, 21.005], [3.59, 1.416, 22.784], [8.808, 6.674, 20.816], [4.617, 5.002, 19.133], [0.835, 6.668, 21.016], [4.125, 3.114, 18.637], [2.513, 9.095, 11.414], [0.18, 8.563, 12.713], [3.591, 8.407, 22.772], [7.549, 6.665, 22.398], [2.824, 8.438, 17.631], [10.215, 4.92, 21.303], [7.618, 0.9, 18.48], [9.895, 3.129, 17.262], [7.544, 3.17, 22.398], [3.556, 6.646, 20.824], [8.686, 6.84, 18.621], [5.956, 10.077, 18.485], [10.215, 8.415, 21.315], [3.55, 10.169, 20.827], [3.551, 3.156, 20.818], [3.589, 4.903, 22.778], [10.216, 1.418, 21.31], [1.149, 1.418, 22.84], [1.146, 4.918, 22.836], [7.547, 10.167, 22.406], [3.029, 3.59, 15.121], [9.014, 9.037, 14.709], [0.828, 3.168, 21.019], [2.3, 10.163, 22.415], [6.4, 8.413, 22.829], [0.829, 10.165, 21.032], [8.511, 2.803, 18.748], [6.285, 4.683, 16.704], [6.394, 4.916, 22.827], [1.852, 6.266, 18.244], [8.836, 4.924, 22.769], [0.976, 8.104, 17.274], [1.396, 2.793, 11.867], [4.404, 3.667, 16.684], [4.465, 2.679, 14.212], [2.299, 6.659, 22.409], [9.847, 4.986, 15.275], [5.974, 10.302, 14.218], [4.959, 1.417, 21.308], [8.576, 1.232, 15.655], [6.397, 1.422, 22.831], [9.996, 1.443, 19.268], [6.722, 3.387, 18.124], [4.967, 8.411, 21.305], [0.055, 1.56, 15.939], [6.075, 10.166, 21.021], [4.708, 6.306, 16.641], [2.299, 3.164, 22.407], [6.081, 6.662, 21.007], [2.208, 3.122, 18.334], [0.888, 4.528, 17.981], [1.955, 1.916, 15.293], [7.826, 4.116, 15.526], [5.362, 2.668, 11.417], [3.406, 10.301, 14.716], [2.226, 0.656, 14.269], [7.956, 0.07, 14.118], [9.905, 6.432, 16.989], [2.074, 3.94, 13.245], [1.246, 4.527, 16.014], [5.437, 1.538, 13.005], [3.342, 5.721, 14.43], [0.432, 8.606, 10.0], [8.61, 6.239, 13.815], [5.311, 9.876, 16.666], [0.962, 8.215, 15.313], [0.76, 9.342, 11.289], [8.249, 2.702, 14.795], [2.035, 5.616, 13.42], [10.204, 6.59, 12.284]]}, "structure_after_r2SCAN": {"cell_angstrom": [10.5, 10.5, 28.0], "elements": "Si Si Si O Si O Si O O O O Si Si Si Si O O Si O Si Si O O Si O Si O O Si O O Si O Si O Si Si O Si Si Si O O O O O O O O Si O O O O Si O O O O O O O O O O O O O O O O O O Hf Hf O O O O O O O O O Hf O O O O O O O O Hf O O O Hf O Hf O O Hf O Hf Hf Hf O O O Hf O O Hf Hf O O Hf O O Hf Hf O O O Hf Hf O O Hf Hf O Hf O O O O Hf Hf O O Hf O O Sn O O O O Be Sn O O O Sn O O O O O Be Be Be Sn", "tags": "10111100011101110101110110100110100001000111000001010100100100000101011121111211211122212221211122121122112222222211222211212111121121211212122111111111111111111111", "positions_angstrom": [[2.997, 7.357, 11.166], [4.583, 10.281, 6.08], [5.544, 6.226, 10.951], [7.472, 5.732, 17.712], [4.86, 6.293, 14.95], [8.265, 3.9, 10.046], [7.96, 3.932, 8.465], [3.571, 0.845, 5.322], [2.392, 4.998, 7.584], [0.581, 0.332, 11.276], [5.994, 6.966, 9.606], [7.402, 5.423, 13.255], [2.43, 1.911, 5.838], [3.382, -0.0, 11.33], [4.53, 3.25, 10.325], [3.107, 0.609, 9.848], [4.439, 0.126, 7.682], [0.323, 8.884, 14.215], [9.932, 1.533, 7.338], [8.992, 3.7, 11.447], [9.508, 0.635, 11.164], [4.471, 7.14, 11.752], [4.771, 2.489, 8.86], [5.018, 9.409, 15.019], [4.921, 4.82, 10.449], [3.667, 1.329, 8.484], [3.057, 6.807, 9.661], [2.744, 3.464, 5.41], [8.448, 7.494, 6.636], [6.243, 5.433, 14.468], [9.256, 6.817, 10.626], [3.612, 7.319, 6.367], [10.436, 4.444, 11.606], [7.721, 10.218, 5.898], [0.664, 5.128, 5.718], [2.115, 6.365, 8.415], [6.062, 6.389, 8.105], [9.653, 2.218, 11.64], [2.249, 4.91, 5.959], [8.604, 1.15, 8.192], [9.87, 1.815, 5.734], [2.894, 3.149, 10.624], [8.582, 10.23, 12.096], [7.913, 4.019, 12.607], [9.361, 3.34, 5.397], [0.924, 1.578, 5.269], [7.606, 2.42, 8.007], [9.434, 7.773, 7.914], [8.337, 8.736, 5.596], [10.113, 7.42, 9.35], [4.711, 6.505, 7.245], [4.919, -0.125, 11.729], [7.852, 10.403, 7.511], [7.526, 1.728, 13.586], [9.651, 4.77, 6.14], [9.295, 4.494, 7.713], [0.636, 6.2, 8.986], [6.132, 10.405, 5.553], [3.072, 6.178, 5.31], [0.743, 5.699, 13.901], [4.128, 8.732, 5.78], [7.008, 7.414, 7.33], [8.808, 6.131, 5.806], [6.715, 4.896, 8.095], [2.352, 7.602, 7.376], [5.027, 7.83, 14.632], [8.712, 0.802, 5.155], [2.012, 6.393, 12.007], [2.51, 1.845, 7.466], [8.903, 0.743, 9.694], [6.745, 6.183, 12.016], [2.68, 0.98, 12.494], [9.175, 1.108, 22.622], [4.101, 6.597, 18.393], [9.559, 9.865, 18.526], [5.345, 8.089, 19.046], [0.375, 9.94, 16.994], [9.144, 2.858, 20.667], [0.856, -0.067, 14.245], [5.246, 0.974, 18.976], [1.49, 8.094, 22.695], [8.038, 8.46, 18.309], [10.107, 4.591, 19.042], [10.564, 8.042, 18.925], [5.299, 4.596, 21.151], [9.178, 8.1, 22.631], [9.142, 9.847, 20.675], [10.155, 2.817, 14.42], [6.419, 2.849, 20.855], [3.929, 1.1, 22.634], [9.147, 6.358, 20.666], [4.947, 4.681, 18.985], [1.174, 6.352, 20.866], [4.449, 2.795, 18.489], [2.625, 8.991, 11.349], [0.36, 8.412, 12.634], [3.93, 8.091, 22.622], [7.888, 6.349, 22.248], [3.132, 8.124, 17.494], [10.554, 4.604, 21.153], [7.937, 0.596, 18.339], [10.191, 2.848, 17.135], [7.883, 2.854, 22.248], [3.895, 6.33, 20.674], [8.99, 6.561, 18.488], [6.269, 9.776, 18.34], [10.555, 8.099, 21.164], [3.889, 9.853, 20.677], [3.89, 2.84, 20.668], [3.928, 4.587, 22.628], [10.555, 1.102, 21.16], [1.488, 1.102, 22.69], [1.485, 4.602, 22.686], [7.886, 9.851, 22.256], [3.293, 3.361, 15.001], [9.253, 8.834, 14.662], [1.167, 2.852, 20.869], [2.639, 9.847, 22.265], [6.739, 8.097, 22.679], [1.168, 9.849, 20.882], [8.81, 2.498, 18.608], [6.563, 4.404, 16.618], [6.734, 4.6, 22.677], [2.156, 5.947, 18.125], [9.175, 4.608, 22.618], [1.282, 7.817, 17.142], [1.495, 2.612, 11.86], [4.691, 3.396, 16.552], [4.698, 2.458, 14.061], [2.638, 6.343, 22.258], [10.104, 4.734, 15.189], [6.208, 10.057, 14.049], [5.298, 1.101, 21.157], [8.846, 1.015, 15.547], [6.736, 1.106, 22.68], [10.312, 1.146, 19.116], [7.006, 3.058, 17.987], [5.306, 8.095, 21.155], [0.344, 1.294, 15.83], [6.414, 9.85, 20.871], [4.983, 6.035, 16.563], [2.639, 2.848, 22.256], [6.42, 6.346, 20.857], [2.526, 2.8, 18.196], [1.21, 4.207, 17.865], [2.235, 1.685, 15.208], [8.114, 3.868, 15.448], [5.542, 2.547, 11.336], [3.655, 10.063, 14.596], [2.488, 0.449, 14.162], [8.182, -0.148, 14.044], [10.19, 6.183, 16.858], [2.247, 3.764, 13.201], [1.516, 4.283, 15.906], [5.692, 1.336, 12.859], [3.579, 5.52, 14.35], [0.449, 8.635, 9.934], [8.812, 6.07, 13.738], [5.612, 9.652, 16.52], [1.233, 7.992, 15.187], [0.879, 9.266, 11.239], [8.532, 2.476, 14.686], [2.23, 5.431, 13.368], [10.372, 6.442, 12.236]]}, "run_times": ["melt and quench of 2 cells with the learned potential PET-MAD, 64 runs (164 atoms): 2,167 to 7,486 s each on 4 vCPUs (AMD EPYC, Intel Xeon).", "r²SCAN relaxation, 128 runs (164 atoms): 135 to 988 s each on 16 vCPUs (AMD EPYC, Intel Xeon).", "HSE06 single point, 4 runs (164 atoms): 730 to 1,393 s each on 16 vCPUs (AMD EPYC, Intel Xeon)."]}